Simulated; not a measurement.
{"formula": "Ge3N4", "space_group": "Fd-3m", "property": "relaxed structure and ground state", "method": {"name": "HSEsol", "program": "dft", "in_general": "The crystal is relaxed with density functional theory in a plane-wave PAW code, using HSEsol, a hybrid of PBEsol with a quarter of exact exchange at short range, with spin. DFT starts from a learned potential's guess (PET-MAD or PET-OMat) where that lies near the starting structure, and from the starting structure too where the guess goes far. A few collinear magnetic orders are tried wherever a moment survives, and the relaxation keeps the starting symmetry unless such an order lowers it. All this is at 0 K, for perfectly ordered crystals, without zero-point energy, spin–orbit coupling, a Hubbard U or long-range dispersion forces. Here r²SCAN relaxes each crystal first and searches its magnetic orders. HSEsol then relaxes it again on a coarser k-mesh, and its energy is corrected to the usual mesh by the change that r²SCAN shows between the two. In HSE06, where we tested it, that leaves an error of about 2 meV per atom in an insulator, and up to 20 in a metal. Where both functionals give a crystal no moments and a gap of over 0.15 eV, and r²SCAN shows that the coarser mesh displaces its structure, that is corrected in the same way.", "caveats": ["HSEsol keeps HSE06's screening length, which HSE06's authors chose partly by its agreement with 13 solids' measured band gaps, and this crystal may have been among them."]}, "values": {"volume_Å3_per_atom": 9.64, "density_g_per_cm3": 6.74, "formation_energy_eV_per_atom": -0.114, "band_gap_eV": 3.45, "least_direct_gap_eV": 3.51, "magnetic_order": "none"}, "structure": {"origin_choice": 2, "cell": {"a": 8.143}, "sites": [["Ge", "8a", 0.125, 0.125, 0.125], ["Ge", "16d", 0.5, 0.5, 0.5], ["N", "32e", 0.258, 0.258, 0.258]], "relaxed_in": "HSEsol", "starting_structure": "a calculated one from the Materials Project", "before_relaxation": {"space_group": "Fd-3m", "origin_choice": 2, "cell": {"a": 8.312}, "sites": [["Ge", "8a", 0.125, 0.125, 0.125], ["Ge", "16d", 0.5, 0.5, 0.5], ["N", "32e", 0.2582, 0.2582, 0.2582]]}}, "notes_on_the_results": {"notes": ["Relaxed Ge₃N₄: space group Fd-3m, 14 atoms in the primitive cell, 9.64 Å³ per atom, 6.74 g/cm³", "Neighbours: Ge1 has 4 N at 1.88 Å [GeN₄ tetrahedron]. Ge2 has 6 N at 1.97 Å [GeN₆ octahedron, angles 86 to 94°]. N has 4 Ge (1 at 1.88 and 3 at 1.97 Å). The shortest Ge–Ge distance is 2.88 Å.", "Formation energy: −0.114 eV per atom, from Ge (space group Fd-3m) and N₂ molecules.", "Magnetism: no moments.", "r²SCAN had relaxed the crystal to 9.90 Å³ per atom.", "Band gap (HSEsol): 3.45 eV, indirect, from a point near k = (0.55, 0.55, 0) to Γ. The least direct gap is 3.51 eV, at Γ. On this structure r²SCAN's gap is 2.79 eV, and its least direct gap is 2.83 eV. Here k is in the reciprocal axes of the conventional cell."]}, "run_times": {"this_calculation": ["r²SCAN single point, 4 runs (14 atoms): from 4 s (7×7×7 k-mesh) to 8 s (4×4×4 k-mesh, spin-polarised) on 4 vCPUs (AMD EPYC), summing to 23 s.", "r²SCAN relaxation (14 atoms, 4×4×4 k-mesh, 5 steps): 7 s on 4 vCPUs (AMD EPYC).", "HSEsol relaxation (14 atoms, 4×4×4 k-mesh, 5 steps): 70 s on 16 vCPUs (AMD EPYC).", "r²SCAN single point with band energies, 2 runs (14 atoms, 4×4×4 k-mesh): 4 s (bands at 9 k-points) and 6 s (bands at 33 k-points) on 4 vCPUs (AMD EPYC).", "HSEsol single point with band energies (14 atoms, 4×4×4 k-mesh, bands at 1 k-point): 18 s on 16 vCPUs (Intel Xeon).", "Together these used 26 vCPU-minutes."]}}